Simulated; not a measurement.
{"formula": "BaGa2SiS6", "space_group": "P1", "property": "effective masses", "method": {"name": "r²SCAN without spin–orbit coupling or phonons, as the bare bands' conductivity masses, averaged over each edge's carriers at 300 K", "program": "The DFT code and BoltzTraP2 26.3.1", "known_error": "In our tests against HSE06 with spin–orbit coupling, r²SCAN's mean masses were 8% off for the electrons of 12 semiconductors and 13% off for the holes of nine, which were mostly too light."}, "notes": ["A carrier's mass is the harmonic mean over directions.", "The distance to the next band is the least at one k-point, among the states within 0.1 eV of the edge.", "Coordinates of k are in the reciprocal axes of the conventional cell.", "The remaining notes are on the crystal's structure and ground state.", "The gap in r²SCAN is typically 20 to 30% too narrow, by our tests."], "structure": {"cell": {"a": 6.167, "b": 6.251, "c": 6.412, "alpha": 99.25, "beta": 104.03, "gamma": 98.06}, "sites": [["Ba", "1a", 0, 0, 0], ["Ga", "1a", 0.5269, 0.3882, 0.8246], ["Ga", "1a", 0.7881, 0.527, 0.418], ["Si", "1a", 0.3709, 0.8157, 0.5566], ["S", "1a", 0.1132, 0.5954, 0.2998], ["S", "1a", 0.2443, 0.1177, 0.5805], ["S", "1a", 0.4237, 0.7284, 0.8695], ["S", "1a", 0.5669, 0.2587, 0.1388], ["S", "1a", 0.6794, 0.8636, 0.4655], ["S", "1a", 0.8668, 0.4395, 0.7527]], "relaxed_in": "r²SCAN", "starting_structure": "a calculated one from the Materials Project"}, "values": {"electron_mass_mₑ": 0.5, "electron_masses_by_direction_mₑ": {"at 16° from the normal to the ac plane": 0.28, "at 17° from c": 0.76, "at 12° from the normal to the bc plane": 0.88}, "electron_density_of_states_mass_mₑ": 0.54, "effective_density_of_conduction_states_at_300_K_per_cm3": 1e+19, "conduction_bottom_at": "zone-boundary point k = (0, 0.5, −0.5)", "distance_to_the_next_conduction_band_eV": 0.39, "hole_mass_mₑ": 2.1, "hole_masses_by_direction_mₑ": {"at 21° from [111]": 1.1, "at 16° from [10−1]": 3.5, "at 20° from [1−11]": 4.2}, "hole_density_of_states_mass_mₑ": 4.4, "effective_density_of_valence_states_at_300_K_per_cm3": 2.3e+20, "valence_top_at": "near k = (0.28, 0.27, 0.24)", "distance_to_the_next_valence_band_eV": 0.13}, "ground_state": {"method": "r²SCAN", "program": "dft", "energy_above_hull_meV_per_atom": 0, "magnetic_order": "none"}, "run_times": {"this_property": ["r²SCAN single point with band energies, 5 runs (10 atoms, 48 k-points): from 13 s (bands at 123 k-points) to 20 s (bands at 320 k-points) on 16 vCPUs (AMD EPYC), summing to 77 s.", "r²SCAN single point with band energies (10 atoms, 48 k-points, bands at 1 k-point): 11 s on 4 vCPUs (AMD EPYC).", "BoltzTraP2, band interpolation and Boltzmann transport (10 atoms, 5 bands, 641 irreducible k-points): 8 s on 4 vCPUs (AMD EPYC).", "Together these used 22 vCPU-minutes."]}}